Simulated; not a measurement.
{"formula": "RbTmSnI6", "space_group": "P312", "property": "relaxed structure and formation energy", "method": {"name": "r²SCAN+rVV10", "program": "our DFT code"}, "notes": ["A learned potential took the relaxation's first steps, and DFT finished it. No distortion of lower symmetry was looked for, except any that an order of spins or orbitals brings, so the crystal may be unstable against one.", "The values with spin–orbit coupling rest on a further run, with no atom moved. All the others leave it out. In our tests on six compounds, our DFT code and VASP differed by 0.01 eV per atom on average in the coupling's effect on the formation energy.", "The hull is built from a list of measured and predicted phases of these elements, in the same method. Most of those were relaxed by a learned potential and then loosely by DFT, which in a few left the potential's cell as it was.", "Our list of phases has no other structure of this formula, so none was compared.", "Tm is calculated as trivalent, with its 4f electrons held in the core, so their moment and levels are left out. Its PAW file is pslibrary's, regenerated with an added f projector that was set by agreement with VASP.", "Holding 4f in the core leaves false steps in formation energy from one lanthanide to the next. The energy above the hull mostly cancels these steps. A frozen 4f shell overstates the lanthanides' contraction. In our r²SCAN tests against measured cells, insulators' volumes were typically 2% too large with Pr or Nd and 1 to 2% too small with Dy to Tm, against 0.5% too large with Y, La or Lu. Tm's empty 4f level may really lie below the conduction band, and narrow the gap.", "The gap in r²SCAN+rVV10 is usually too narrow, unless a real 4f level lies inside it.", "With spin–orbit coupling a gap in r²SCAN+rVV10 is usually too narrow, so it needn't be nearer the real one than the gap without.", "Its values with spin–orbit coupling are our DFT code's without it, plus the changes that VASP finds in r²SCAN, since our DFT code can't add it with our PAW files that hold 4f electrons in the core."], "values": {"formation_energy_eV_per_atom": -1.247, "energy_above_hull_meV_per_atom": 34, "band_gap_eV": 3.14, "gap_is_direct": true, "least_direct_gap_eV": 3.14, "density_g_per_cm3": 4.56, "volume_Å3_per_atom": 45.95, "magnetic_order_without_4f_moments": "none", "formation_energy_with_spin_orbit_eV_per_atom": -1.226, "band_gap_with_spin_orbit_eV": 2.86, "least_direct_gap_with_spin_orbit_eV": 2.86, "dimensions_of_bonding": 3, "is_polar": false, "nearest_neighbours_Å": {"Tm–I": 2.99, "Sn–I": 3.16, "Rb–I": 3.57}, "neighbours": {"Rb": "6 I at 3.57 Å [RbI₆ octahedron]", "Tm": "6 I at 2.99 Å [TmI₆ octahedron, angles 86 to 97°]", "Sn": "6 I at 3.16 Å [SnI₆ octahedron, angles 80 to 97°]", "I": "1 Tm at 2.99 Å, 1 Sn at 3.16 Å and 1 Rb at 3.57 Å"}, "lowest_mixture_of_other_formulas": [{"formula": "RbSnI3", "space_group": "Pnma", "share_of_atoms": 0.556, "formation_energy_eV_per_atom": -1.028, "structure_is_from": "the Materials Project"}, {"formula": "TmI3", "space_group": "R-3", "share_of_atoms": 0.444, "formation_energy_eV_per_atom": -1.597, "structure_is_by_analogy": true}], "energy_above_that_mixture_meV_per_atom": 34}, "structure": {"cell": {"a": 7.964, "c": 7.529}, "sites": [["Rb", "1a", 0, 0, 0], ["Tm", "1d", "1/3", "2/3", 0.5], ["Sn", "1f", "2/3", "1/3", 0.5], ["I", "6l", 0.0165, 0.3797, 0.266]], "relaxed_in": "r²SCAN+rVV10", "before_relaxation": {"source": "a calculated one from the Alexandria database", "space_group": "P312", "cell": {"a": 8.066, "c": 8.061}, "sites": [["Rb", "1a", 0, 0, 0], ["Tm", "1d", "1/3", "2/3", 0.5], ["Sn", "1f", "2/3", "1/3", 0.5], ["I", "6l", 0.0178, 0.3785, 0.2809]]}}, "notes_on_the_results": {"notes": ["Through its 6 I, Tm shares edges with 3 Sn. Through its 6 I, Sn shares edges with 3 Tm. That count leaves out Rb.", "The formation energy is relative to bcc Rb, hcp Tm (taken without spin, though weak 5d moments would lower that metal by about 25 meV per atom in r²SCAN with 4f frozen), grey Sn and solid I₂.", "No moments survive from a start with parallel spins.", "The band gap is direct, at a point near k = (0.67, −0.33, 0.27). Here k is in the reciprocal axes of the conventional cell.", "In VASP's r²SCAN, the gap with spin–orbit coupling is 2.89 eV, against 3.17 eV without it. Its band edges weren't searched for again with spin–orbit coupling, so its gap with that may be too wide."], "on_the_method": {"known_error": "On compounds with a large volume per atom in our tests, it missed measured formation enthalpies by 0.06 eV per atom and volumes by 1.7% on average. Its competing phases and elements may have used any of our builds. Put on one zero, their energies agreed within 0.13 meV per atom in nine of ten, but about one magnetic run in fifty ended in another state."}}, "run_times": {"relaxation_and_ground_state": ["The learned potential PET-OMat, first guess at the structure, which DFT may not use (9 atoms): 8 s on 4 vCPUs (AMD EPYC).", "Our DFT code, r²SCAN+rVV10 single point (9 atoms, 3×3×3 k-mesh, spin-polarised): 24 s on 4 vCPUs (Intel Xeon).", "Our DFT code, r²SCAN+rVV10 relaxation (9 atoms, 3×3×3 k-mesh, 7 steps): 63 s on 4 vCPUs (Intel Xeon).", "Our DFT code, r²SCAN+rVV10 relaxation (9 atoms, 5×5×5 k-mesh, 2 steps): 10 s on 16 vCPUs (Intel Xeon).", "Our DFT code, r²SCAN+rVV10 single point with band energies (9 atoms, 3×3×3 k-mesh, bands at 39 k-points): 9 s on 16 vCPUs (Intel Xeon).", "Our DFT code, r²SCAN+rVV10 single point with band energies, 2 runs (9 atoms, 3×3×3 k-mesh): 16 s (bands at 6 k-points) and 29 s (bands at 8 k-points) on 4 vCPUs (Intel Xeon)."]}}